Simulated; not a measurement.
{"formula": "Pt3Cu2Ga", "space_group": "Cmmm", "property": "relaxed structure and formation energy", "method": {"name": "r²SCAN", "program": "our DFT code", "known_error": "On alloys and other crystals with few anions or none in our tests, it missed measured formation enthalpies by 0.05 eV per atom and volumes by 1.5% on average. Its competing phases and elements may have used any of our builds. Put on one zero, their energies agreed within 0.13 meV per atom in nine of ten, but about one magnetic run in fifty ended in another state."}, "notes": ["A learned potential took the relaxation's first steps, and DFT finished it. No distortion of lower symmetry was looked for, except any that an order of spins or orbitals brings, so the crystal may be unstable against one.", "The values with spin–orbit coupling rest on a further run, with no atom moved. All the others leave it out. In our tests on six compounds, our DFT code and VASP differed by 0.01 eV per atom on average in the coupling's effect on the formation energy.", "The hull is built from a list of measured and predicted phases of these elements, in the same method. Most of those were relaxed by a learned potential and then loosely by DFT, which in a few left the potential's cell as it was.", "In our tests the cohesive energies of 22 transition metals missed by 0.4 eV per atom on average, and a compound carries its elements' errors in proportion.", "The states at the Fermi level are averaged over about 0.1 eV.", "A label such as Pt1 counts that element's sites, in the structure's order.", "The formation energy is relative to fcc Pt, fcc Cu and α-Ga."], "caution": "Some of these results are doubtful; see the notes after them.", "structure": {"cell": {"a": 3.986, "b": 11.99, "c": 6.918}, "sites": [["Pt", "4k", 0, 0, 0.2433], ["Pt", "8n", 0, 0.3322, 0.256], ["Cu", "2b", 0.5, 0, 0], ["Cu", "2c", 0.5, 0, 0.5], ["Cu", "4i", 0, 0.1691, 0], ["Ga", "4j", 0, 0.1571, 0.5]], "relaxed_in": "r²SCAN", "before_relaxation": {"source": "a calculated one from the Alexandria database", "space_group": "Cmmm", "cell": {"a": 4.026, "b": 12.107, "c": 7.005}, "sites": [["Pt", "4k", 0, 0, 0.2426], ["Pt", "8n", 0, 0.3325, 0.2563], ["Cu", "2b", 0.5, 0, 0], ["Cu", "2c", 0.5, 0, 0.5], ["Cu", "4i", 0, 0.1694, 0], ["Ga", "4j", 0, 0.1572, 0.5]]}}, "values": {"formation_energy_eV_per_atom": -0.406, "energy_above_hull_meV_per_atom": 12, "cohesive_energy_eV_per_atom": 5.02, "band_gap_eV": 0.0, "states_at_fermi_level_per_eV_per_atom": 0.31, "unenhanced_sommerfeld_coefficient_mJ_per_K2_per_mol_of_atoms": 0.73, "density_g_per_cm3": 15.71, "volume_Å3_per_atom": 13.78, "magnetic_order": "none", "formation_energy_with_spin_orbit_eV_per_atom": -0.382, "band_gap_with_spin_orbit_eV": 0.0, "states_at_fermi_level_with_spin_orbit_per_eV_per_atom": 0.32, "dimensions_of_bonding": 3, "is_polar": false, "nearest_neighbours_Å": {"Pt–Ga": 2.59, "Pt–Cu": 2.61}, "neighbours": {"Pt1": "2 Ga at 2.59 Å, 6 Cu (2 at 2.61, 2 at 2.63 and 2 at 2.67 Å) and 4 Pt at 2.83 Å [cuboctahedron]", "Pt2": "3 Ga (2 at 2.61 and 1 at 2.69 Å), 5 Cu at 2.63 to 2.68 Å and 4 Pt (2 at 2.80 and 2 at 2.83 Å) [cuboctahedron]", "Cu1": "8 Pt (4 at 2.61 and 4 at 2.68 Å) and 4 Cu at 2.84 Å [cuboctahedron]", "Cu2": "8 Pt (4 at 2.63 and 4 at 2.67 Å) and 4 Ga at 2.74 Å [cuboctahedron]", "Cu3": "8 Pt (2 at 2.63, 2 at 2.64 and 4 at 2.67 Å) and 4 Cu (2 at 2.78 and 2 at 2.84 Å) [cuboctahedron]", "Ga": "8 Pt (2 at 2.59, 4 at 2.61 and 2 at 2.69 Å), 2 Cu at 2.74 Å and 2 Ga at 2.99 Å [cuboctahedron]"}, "lowest_mixture_of_other_formulas": [{"formula": "Pt4Cu3Ga", "space_group": "I4/mmm", "share_of_atoms": 0.667, "formation_energy_eV_per_atom": -0.36, "structure_is_by_analogy": true}, {"formula": "Pt2CuGa", "space_group": "I4/mmm", "share_of_atoms": 0.333, "formation_energy_eV_per_atom": -0.521, "structure_is_from": "OQMD"}], "energy_above_that_mixture_meV_per_atom": 7}, "notes_on_the_results": {"notes": ["The crystal lies 12 meV per atom above another structure of this formula, one from our own calculations in space group C2/m. That structure has a formation energy of −0.419 eV per atom and 13.8 Å³ per atom, and is listed with 12 atoms in its primitive cell. On its own mesh of k-points, that structure's gap is zero in r²SCAN.", "The relaxed crystal is itself among the listed phases, one from Alexandria.", "No lower state came from starting with parallel spins."]}, "run_times": {"relaxation_and_ground_state": ["The learned potential PET-MAD, first guess at the structure, which DFT may not use (12 atoms): 9 s on 4 vCPUs (AMD EPYC).", "Our DFT code, r²SCAN single point, 5 runs (12 atoms): from 23 s (72 k-points, spin-polarised) to 57 s (540 k-points) on 4 vCPUs (Intel Xeon), summing to 3.1 min.", "Our DFT code, r²SCAN relaxation, 2 runs (12 atoms, 5 steps): 13 s (240 k-points) and 14 s (540 k-points) on 16 vCPUs.", "Our DFT code, r²SCAN single point with band energies (12 atoms, 300 k-points, bands at 244 k-points): 25 s on 16 vCPUs (Intel Xeon).", "Our DFT code, r²SCAN single point with density of states (12 atoms, 144 k-points, 1,152-point k-mesh for the density of states): 23 s on 16 vCPUs (Intel Xeon).", "Our DFT code, r²SCAN+SOC single point with density of states (12 atoms, 144 k-points, 1,152-point k-mesh for the density of states): 56 s on 16 vCPUs (Intel Xeon).", "Together these used 48 vCPU-minutes."]}}